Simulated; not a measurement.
{"formula": "Sr4RhPd", "space_group": "C2/c", "property": "relaxed structure and formation energy", "method": {"name": "r²SCAN", "program": "dft", "known_error": "On alloys and other crystals with few anions or none in our tests, it missed measured formation enthalpies by 0.05 eV per atom and volumes by 1.5% on average. Its competing phases and elements may have used any of our builds. Put on one zero, their energies agreed within 0.13 meV per atom in nine of ten, but about one magnetic run in fifty ended in another state."}, "notes": ["A learned potential took the relaxation's first steps, and DFT finished it. No distortion of lower symmetry was looked for, except any that an order of spins or orbitals brings, so the crystal may be unstable against one.", "The hull is built from a list of measured and predicted phases of these elements, in the same method. Most of those were relaxed by a learned potential and then loosely by DFT, which in a few left the potential's cell as it was.", "In our tests the cohesive energies of 22 transition metals missed by 0.4 eV per atom on average, and a compound carries its elements' errors in proportion.", "The states at the Fermi level are averaged over about 0.1 eV.", "A label such as Sr1 counts that element's sites, in the structure's order.", "The formation energy is relative to fcc Sr (ferromagnetic in r²SCAN, unlike the real metal; the moments lower that metal by about 8 meV per Sr atom), fcc Rh and fcc Pd (ferromagnetic in r²SCAN, unlike the real metal; the moments lower that metal by about 10 meV per Pd atom)."], "structure": {"cell": {"a": 8.969, "b": 13.268, "c": 6.922, "beta": 104.82}, "sites": [["Sr", "8f", 0.095, 0.1745, 0.0262], ["Sr", "8f", 0.1971, 0.4332, 0.4474], ["Rh", "4e", 0, 0.0021, 0.25], ["Pd", "4e", 0, 0.629, 0.25]], "relaxed_in": "r²SCAN", "before_relaxation": {"source": "a calculated one from the Alexandria database", "space_group": "C2/c", "cell": {"a": 9.009, "b": 13.351, "c": 6.912, "beta": 104.72}, "sites": [["Sr", "8f", 0.0967, 0.1745, 0.0287], ["Sr", "8f", 0.1976, 0.4319, 0.4417], ["Rh", "4e", 0, 0.0016, 0.25], ["Pd", "4e", 0, 0.6293, 0.25]]}}, "values": {"formation_energy_eV_per_atom": -0.293, "energy_above_hull_meV_per_atom": 45, "cohesive_energy_eV_per_atom": 3.08, "band_gap_eV": 0.0, "states_at_fermi_level_per_eV_per_atom": 0.54, "unenhanced_sommerfeld_coefficient_mJ_per_K2_per_mol_of_atoms": 1.27, "density_g_per_cm3": 4.67, "volume_Å3_per_atom": 33.18, "magnetic_order": "none", "dimensions_of_bonding": 3, "is_polar": false, "nearest_neighbours_Å": {"Sr–Rh": 3.01, "Sr–Pd": 3.18}, "neighbours": {"Sr1": "2 Rh at 3.01 Å, 2 Pd at 3.22 and 3.62 Å and 6 Sr at 3.52 to 3.91 Å", "Sr2": "2 Rh at 3.10 and 3.46 Å, 2 Pd at 3.18 and 3.24 Å and 6 Sr at 3.69 to 3.91 Å", "Rh": "8 Sr (4 at 3.01, 2 at 3.10 and 2 at 3.46 Å) and 2 Rh at 3.46 Å", "Pd": "8 Sr at 3.18 to 3.62 Å"}, "lowest_mixture_of_other_formulas": [{"formula": "Sr5Rh2", "space_group": "C2/c", "share_of_atoms": 0.583, "formation_energy_eV_per_atom": -0.195, "structure_is_from": "Alexandria"}, {"formula": "Sr3Pd2", "space_group": "R-3", "share_of_atoms": 0.417, "formation_energy_eV_per_atom": -0.538, "structure_is_by_analogy": true}], "energy_above_that_mixture_meV_per_atom": 45}, "notes_on_the_results": {"notes": ["Another structure of this formula, one from OQMD in space group C2/c too but with its atoms arranged differently, lies 32 meV per atom below the crystal. That structure has a formation energy of −0.325 eV per atom and 33.1 Å³ per atom, and is listed with 12 atoms in its primitive cell. On its own mesh of k-points, that structure's gap is zero in r²SCAN.", "No lower state came from starting with parallel spins. The relaxation ended with a net 0.31 μB in its cell of 12 atoms, which counts as only a trace, so the final run had no spin."]}, "run_times": {"relaxation_and_ground_state": ["The learned potential PET-MAD, first guess at the structure, which DFT may not use (12 atoms): 10 s on 4 vCPUs (Intel Xeon).", "r²SCAN single point, 2 runs (12 atoms): 17 s (80 k-points, light settings) and 23 s (24 k-points, spin-polarised) on 4 vCPUs (Intel Xeon).", "r²SCAN single point, 3 runs (12 atoms): from 8 s (80 k-points, spin-polarised, light settings) to 19 s (252 k-points) on 16 vCPUs, summing to 43 s.", "r²SCAN relaxation, 2 runs (12 atoms, 96 k-points, spin-polarised, 4 steps): 51 to 63 s each on 16 vCPUs (Intel Xeon).", "r²SCAN single point with band energies (12 atoms, 128 k-points, bands at 186 k-points): 20 s on 16 vCPUs (Intel Xeon).", "Together these used 51 vCPU-minutes."]}}